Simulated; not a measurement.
{"material": "amorphous SiO₂/largely crystalline HfO₂ with an oxide layer of 75% Ge and 25% Sc", "family": "dipole layers between amorphous silica and largely crystalline hafnia", "design": {"dopant": "Ge", "codopant": "Sc", "share": 25}, "added_cations_1e14_per_cm2": {"Ge": 5.44, "Sc": 1.81}, "method": "Learned potentials made this structure. NEP89 quenched the two films, and PET-MAD relaxed them, and then, with every mass set to 25 u, melted the middle of the stack at 5000 K, held it at 3200 K for 4.5 ps, cooled it to 1400 K in 9 ps and then to 100 K, and relaxed it. r²SCAN at 500 eV (PAW, Γ point, dipole correction) then relaxed it for up to 12 steps, towards 0.12 eV/Å. Atoms tagged 0 stayed where the potentials put them, and those tagged 2 moved as one body. The undoped stacks' and crystalline oxides' values were calculated beforehand in the DFT code, with the same PAW files. A threshold shift is the vacuum step of a blank, which is the same stack with a layer of HfO₂, less this stack's.", "check_against_measurements": "This method missed its check: for six elements, differences between mean shifts were 0.32 V off, where 0.25 was allowed and predicting no change gives 0.44. That supports a large change's direction, and not its size. The other quantities are unchecked. No measured shift was compared for Ge. Measured with Sc alone, in other stacks: −0.05 V for a whole film of its oxide, with fixed charge taken out (Adachi et al., ECS Transactions 11(4), 157, 2007).", "limits": "There is no silicon channel, gate metal or fixed charge, and the layer was put at the interface by hand. The potentials have no explicit long-range electrostatics. PET-MAD's energies favour large dipoles more than r²SCAN's do, so it probably exaggerates differences between layers. The slab's free faces can set its gap. The melt's height is fixed by an assumed volume for each oxide, which the added thickness mostly repeats.", "note": "This is one small glass. Its step scatters from glass to glass by 0.6 to 1.2 V, depending on the layer, so only the mean of many is a prediction. A state's shares are as the DFT code divides it among the atoms, and another division would give other shares.", "zero_of_the_shifts": "The blank only adds HfO₂ to HfO₂, which should shift nothing, yet its vacuum step lies 0.26 ± 0.05 V from that of the stack with no layer, for an unknown cause. So the zero of these shifts is unsure by about that much, and those from the blank were mostly more negative than the measured ones. This layer's mean shift is negative from the blank and positive from the stack with no layer, so the calculation doesn't show which way it moves a threshold.", "threshold_shift_of_all_cells_V": {"mean": -0.176, "standard_error": 0.079, "cells": 125, "mean_from_the_stack_with_no_layer": 0.093}, "r2SCAN": {"vacuum_step_hafnia_less_silica_eV": -1.538, "slab_gap_eV": 3.728, "highest_filled_state_shares": {"Si": 0.0, "O": 0.95, "Hf": 0.05, "Ge": 0.0, "Sc": 0.0}, "lowest_empty_state_shares": {"Si": 0.02, "O": 0.56, "Hf": 0.14, "Ge": 0.22, "Sc": 0.06}, "threshold_shift_V": 0.297, "largest_force_left_eV_per_angstrom": 0.242, "dopants": {"Ge": {"effective_coordination_number": 4.41, "oxygen_bond_angstrom": 1.796, "share_of_its_oxygens_on_Si": 0.39, "share_of_its_oxygens_on_Hf": 0.48}, "Sc": {"effective_coordination_number": 4.88, "oxygen_bond_angstrom": 2.075, "share_of_its_oxygens_on_Si": 0.27, "share_of_its_oxygens_on_Hf": 0.73}}, "Si_O_Si_bridges": 40, "oxygens_on_one_Si": 16, "O_O_bonds": 0}, "structure_from_the_learned_potentials": {"cell_angstrom": [10.5, 10.5, 29.0], "elements": "Si Si O O O O Si Si O Si Si Si O O Si O O O O O Si Si Si O Si Si O O Si Si O Si O O O O O Si Si O O O O O O O O O O O Si O Si O O O Si O O O Si O O O O O O O O Si Si O O O O O Hf Hf Hf O O O Hf O O O O O Hf O Hf O Hf O O O O Hf O O Hf O Hf Hf Hf O O Hf Hf O Hf O O O O O Hf O O O O O Hf Hf Hf O Hf O Hf O O O O O O Hf O O O O O Hf O Hf O O O O O O Ge O O O Sc Ge O Sc O O O Ge O Ge Ge Ge O", "tags": "11101110100010000010101010011111000100001110011001001010010111100110010111211111121212222121212112221222111211222212111221212112221111222222112111111111111111111111111", "positions_angstrom": [[2.038, 0.579, 12.281], [8.041, 1.127, 9.18], [1.956, 5.673, 9.466], [2.651, 1.291, 7.177], [5.683, 2.881, 17.338], [9.975, 6.324, 9.888], [4.761, 1.958, 16.283], [8.625, 1.405, 6.068], [1.864, 6.852, 14.165], [2.862, 2.906, 7.108], [1.826, 6.92, 8.46], [10.411, 3.842, 6.018], [5.618, 6.744, 12.012], [6.499, 3.457, 7.341], [7.624, 4.631, 7.385], [4.256, 3.054, 6.186], [7.015, 5.874, 6.561], [8.949, 10.359, 5.645], [8.96, 10.227, 12.481], [7.37, 8.236, 5.519], [9.48, 1.098, 11.772], [3.783, 0.12, 7.215], [3.169, 4.657, 9.746], [3.461, 9.398, 6.184], [8.322, 6.137, 9.94], [7.291, 8.768, 8.726], [8.755, 1.414, 7.711], [7.146, 8.608, 13.08], [10.047, 6.2, 11.534], [6.754, 2.139, 11.688], [9.322, 0.891, 10.161], [4.327, 6.832, 11.062], [2.096, 7.242, 5.314], [6.136, 8.044, 7.836], [7.091, 1.838, 5.582], [2.958, 6.596, 11.877], [9.135, 4.276, 6.931], [0.604, 6.722, 5.802], [6.324, 7.329, 6.372], [3.176, 3.6, 8.566], [3.152, 1.671, 12.774], [0.542, 1.288, 12.183], [6.258, 0.822, 12.466], [7.843, 4.937, 8.949], [9.776, 2.42, 5.436], [7.589, 7.621, 9.876], [1.728, 8.319, 9.311], [1.421, 3.504, 6.601], [3.222, 7.095, 7.637], [5.564, 3.26, 12.072], [3.409, 7.758, 6.159], [8.639, 8.682, 7.766], [5.985, 7.458, 13.409], [4.869, 7.239, 5.65], [4.146, 8.324, 10.492], [10.0, 7.893, 5.537], [8.78, 8.806, 6.118], [2.383, 10.39, 10.85], [7.026, 10.352, 8.973], [6.771, 6.293, 14.241], [2.129, 5.777, 12.992], [8.34, 6.996, 16.792], [2.915, 3.713, 11.012], [5.224, 0.85, 6.99], [3.758, 9.966, 8.676], [0.684, 5.356, 12.303], [4.478, 5.618, 9.978], [0.204, 5.249, 5.181], [0.657, 6.54, 7.419], [2.961, 9.25, 9.861], [5.748, 2.313, 6.469], [7.021, 2.109, 10.046], [3.074, 4.52, 13.475], [3.453, 1.406, 17.078], [7.888, 2.461, 23.814], [9.334, 9.58, 17.321], [4.904, 7.858, 19.74], [1.912, 5.951, 18.197], [2.729, 8.546, 14.658], [6.022, 9.47, 20.298], [0.311, 2.419, 15.878], [2.638, 5.966, 23.807], [10.123, 7.814, 19.724], [10.329, 2.464, 23.756], [9.36, 7.984, 14.638], [7.89, 5.96, 23.809], [2.631, 9.465, 23.811], [10.283, 7.717, 21.8], [9.034, 7.713, 23.386], [0.916, 5.793, 20.038], [6.447, 9.461, 22.286], [0.106, 4.289, 17.837], [9.035, 0.71, 23.388], [0.8, 2.583, 20.036], [7.56, 4.208, 21.997], [1.324, 9.607, 15.987], [1.124, 9.399, 20.029], [3.781, 0.712, 23.386], [5.033, 0.711, 21.802], [7.562, 0.709, 22.0], [5.454, 9.567, 17.059], [5.034, 7.71, 21.799], [3.781, 7.714, 23.383], [3.784, 4.213, 23.388], [10.057, 0.542, 19.755], [8.763, 4.556, 15.454], [8.463, 2.131, 16.988], [1.198, 5.966, 22.28], [2.133, 9.232, 17.963], [3.105, 7.327, 18.96], [6.448, 5.96, 22.285], [7.561, 7.712, 21.998], [5.033, 4.211, 21.803], [10.285, 0.712, 21.801], [0.91, 0.634, 18.104], [10.33, 5.965, 23.753], [10.355, 0.463, 16.165], [8.856, 2.132, 19.511], [4.67, 8.158, 14.03], [2.311, 7.716, 21.992], [2.312, 0.715, 21.995], [8.994, 9.411, 19.911], [6.446, 2.458, 22.286], [5.099, 0.741, 19.763], [1.195, 9.466, 22.281], [3.08, 4.162, 18.164], [2.216, 2.346, 18.506], [10.325, 9.466, 23.756], [1.198, 2.464, 22.283], [2.636, 2.465, 23.812], [7.896, 4.167, 18.556], [6.025, 7.914, 18.066], [6.32, 2.341, 20.017], [6.019, 6.183, 20.082], [5.072, 9.461, 23.754], [9.034, 4.21, 23.384], [5.078, 2.461, 23.76], [5.08, 5.965, 23.759], [7.883, 9.461, 23.819], [2.312, 4.214, 21.997], [8.793, 0.039, 15.002], [9.709, 4.188, 19.72], [10.284, 4.21, 21.798], [4.37, 4.675, 16.627], [6.378, 0.584, 18.116], [6.211, 5.467, 16.741], [4.01, 9.715, 18.785], [5.488, 0.719, 15.523], [10.08, 7.743, 12.064], [8.926, 6.186, 19.638], [7.587, 5.826, 15.682], [2.097, 9.897, 13.381], [8.454, 5.691, 11.552], [3.403, 1.764, 19.807], [7.214, 6.137, 18.558], [8.962, 8.592, 13.046], [8.376, 2.252, 12.218], [6.925, 0.07, 14.126], [4.304, 3.198, 15.321], [3.628, 8.894, 16.477], [6.839, 9.004, 15.692], [3.802, 3.252, 12.436], [0.76, 7.651, 17.971], [9.577, 3.455, 16.568], [8.539, 8.69, 16.059], [7.251, 2.416, 18.422], [3.025, 6.067, 16.483]]}, "structure_after_r2SCAN": {"cell_angstrom": [10.5, 10.5, 29.0], "elements": "Si Si O O O O Si Si O Si Si Si O O Si O O O O O Si Si Si O Si Si O O Si Si O Si O O O O O Si Si O O O O O O O O O O O Si O Si O O O Si O O O Si O O O O O O O O Si Si O O O O O Hf Hf Hf O O O Hf O O O O O Hf O Hf O Hf O O O O Hf O O Hf O Hf Hf Hf O O Hf Hf O Hf O O O O O Hf O O O O O Hf Hf Hf O Hf O Hf O O O O O O Hf O O O O O Hf O Hf O O O O O O Ge O O O Sc Ge O Sc O O O Ge O Ge Ge Ge O", "tags": "11101110100010000010101010011111000100001110011001001010010111100110010111211111121212222121212112221222111211222212111221212112221111222222112111111111111111111111111", "positions_angstrom": [[2.016, 0.495, 12.315], [8.05, 1.12, 9.194], [1.967, 5.67, 9.466], [2.651, 1.291, 7.177], [5.273, 2.351, 17.48], [9.975, 6.418, 10.014], [4.363, 1.424, 16.424], [8.625, 1.405, 6.068], [1.925, 6.682, 14.199], [2.862, 2.906, 7.108], [1.826, 6.92, 8.46], [10.411, 3.842, 6.018], [5.615, 6.681, 12.038], [6.499, 3.457, 7.341], [7.624, 4.631, 7.385], [4.256, 3.054, 6.186], [7.015, 5.874, 6.561], [8.949, 10.359, 5.645], [9.066, 9.916, 12.125], [7.37, 8.236, 5.519], [9.486, 0.923, 11.747], [3.783, 0.12, 7.215], [3.178, 4.652, 9.744], [3.461, 9.398, 6.184], [8.334, 6.132, 9.972], [7.291, 8.768, 8.726], [8.755, 1.414, 7.711], [7.142, 8.442, 13.25], [10.001, 6.179, 11.663], [6.782, 1.974, 11.796], [9.37, 0.943, 10.115], [4.336, 6.786, 11.071], [2.096, 7.242, 5.314], [6.136, 8.044, 7.836], [7.091, 1.838, 5.582], [2.98, 6.517, 11.904], [9.135, 4.276, 6.931], [0.604, 6.722, 5.802], [6.324, 7.329, 6.372], [3.176, 3.6, 8.566], [3.139, 1.594, 12.749], [0.526, 1.18, 12.219], [6.268, 0.676, 12.633], [7.843, 4.937, 8.949], [9.776, 2.42, 5.436], [7.576, 7.602, 9.863], [1.73, 8.314, 9.306], [1.421, 3.504, 6.601], [3.222, 7.095, 7.637], [5.592, 3.101, 12.186], [3.409, 7.758, 6.159], [8.639, 8.682, 7.766], [5.967, 7.308, 13.472], [4.869, 7.239, 5.65], [4.149, 8.273, 10.493], [10.0, 7.893, 5.537], [8.78, 8.806, 6.118], [2.409, 10.301, 10.904], [7.026, 10.352, 8.973], [6.579, 6.069, 14.348], [2.146, 5.643, 12.979], [8.039, 6.414, 16.934], [2.971, 3.693, 11.013], [5.224, 0.85, 6.99], [3.758, 9.966, 8.676], [0.7, 5.261, 12.293], [4.495, 5.598, 9.966], [0.204, 5.249, 5.181], [0.657, 6.54, 7.419], [2.979, 9.216, 9.857], [5.748, 2.313, 6.469], [7.002, 2.01, 10.147], [3.13, 4.411, 13.5], [3.086, 0.826, 17.228], [7.481, 1.884, 23.92], [9.058, 9.24, 17.305], [4.54, 7.296, 19.841], [1.518, 5.396, 18.262], [2.684, 8.395, 14.646], [5.648, 8.903, 20.397], [-0.039, 1.927, 16.004], [2.232, 5.389, 23.914], [9.803, 7.216, 19.839], [9.923, 1.887, 23.863], [9.237, 7.63, 14.842], [7.483, 5.383, 23.915], [2.225, 8.888, 23.918], [9.877, 7.14, 21.906], [8.628, 7.136, 23.493], [0.539, 5.254, 20.135], [6.041, 8.884, 22.393], [-0.332, 3.767, 17.935], [8.629, 0.133, 23.495], [0.412, 2.022, 20.137], [7.154, 3.631, 22.103], [1.152, 9.175, 16.005], [0.738, 8.84, 20.166], [3.375, 0.135, 23.493], [4.627, 0.134, 21.908], [7.156, 0.132, 22.107], [5.211, 9.02, 17.183], [4.628, 7.133, 21.906], [3.375, 7.137, 23.49], [3.378, 3.636, 23.495], [9.717, -0.071, 19.811], [8.415, 4.06, 15.498], [7.988, 1.659, 16.975], [0.792, 5.389, 22.387], [1.845, 8.69, 17.992], [2.759, 6.757, 19.001], [6.041, 5.383, 22.392], [7.155, 7.135, 22.105], [4.627, 3.634, 21.91], [9.879, 0.135, 21.907], [0.628, 0.063, 18.195], [9.924, 5.388, 23.86], [10.141, -0.051, 16.12], [8.504, 1.528, 19.512], [4.686, 8.118, 14.076], [1.905, 7.14, 22.099], [1.906, 0.138, 22.102], [8.64, 8.798, 19.881], [6.04, 1.881, 22.393], [4.716, 0.185, 19.883], [0.789, 8.889, 22.388], [2.691, 3.619, 18.283], [1.862, 1.795, 18.654], [9.919, 8.889, 23.862], [0.792, 1.888, 22.39], [2.23, 1.888, 23.919], [7.485, 3.598, 18.705], [5.696, 7.35, 18.171], [5.963, 1.764, 20.141], [5.629, 5.611, 20.177], [4.666, 8.884, 23.86], [8.628, 3.633, 23.49], [4.672, 1.884, 23.867], [4.674, 5.388, 23.866], [7.477, 8.884, 23.926], [1.906, 3.637, 22.103], [8.762, -0.378, 14.649], [9.313, 3.607, 19.821], [9.878, 3.634, 21.905], [3.972, 4.141, 16.722], [6.044, 0.056, 18.244], [5.848, 4.935, 16.751], [3.666, 9.151, 18.889], [5.12, 0.214, 15.651], [10.035, 7.574, 12.462], [8.546, 5.62, 19.749], [7.238, 5.32, 15.741], [2.069, 9.85, 13.463], [8.426, 5.615, 11.563], [3.031, 1.22, 19.965], [6.847, 5.56, 18.673], [8.973, 8.654, 13.347], [8.387, 2.038, 12.3], [6.624, -0.268, 14.268], [3.854, 2.649, 15.464], [3.396, 8.358, 16.553], [6.731, 8.663, 15.905], [3.822, 3.154, 12.426], [0.399, 7.146, 18.047], [9.176, 2.934, 16.641], [8.334, 8.052, 16.27], [6.87, 1.845, 18.511], [2.575, 5.457, 16.555]]}, "run_times": ["melt and quench of 2 cells with the learned potential PET-MAD, 64 runs (167 atoms): 2,068 to 11,118 s each on 4 vCPUs (AMD EPYC, Intel Xeon).", "r²SCAN relaxation, 128 runs (167 atoms): 99 to 1,210 s each on 16 vCPUs (AMD EPYC, Intel Xeon).", "HSE06 single point, 4 runs (167 atoms): 429 to 736 s each on 16 vCPUs (AMD EPYC)."]}